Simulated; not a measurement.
{"formula": "MgNiRhIn", "space_group": "F-43m", "property": "magnetic ground state among collinear orders", "method": {"name": "r²SCAN", "program": "dft", "known_error": "On metals of V to Ni other than oxides and halides in our tests, it told rightly whether a magnet has a net moment or is an antiferromagnet in 82 of 96, made strong magnets' net moments 14% too large on average, and gave moments to 13 of 22 that have no magnetic order. Its competing phases and elements may have used any of our builds. Put on one zero, their energies agreed within 0.13 meV per atom in nine of ten, but about one magnetic run in fifty ended in another state."}, "notes": ["The moments are spins alone, and a site's is that within a sphere whose radius is about 0.4 of its atom's shortest bond.", "The polarisation is averaged over about 0.1 eV.", "Moments that are too large can reverse the polarisation's sign, as they do in iron.", "In our tests r²SCAN made most magnetic metals' net moments too large, a few by over half. A weak moment can be several times too large, and even a large one may not be real."], "caution": "Some of these results are doubtful; see the notes after them.", "structure": {"cell": {"a": 6.22}, "sites": [["Mg", "4a", 0, 0, 0], ["Ni", "4c", 0.25, 0.25, 0.25], ["Rh", "4d", 0.75, 0.75, 0.75], ["In", "4b", 0.5, 0.5, 0.5]], "relaxed_in": "r²SCAN", "starting_structure": "a calculated one from the Open Quantum Materials Database"}, "values": {"magnetic_order": "ferromagnetic", "kind_of_order_is_decided_in_this_method": false, "net_moment_μB_per_formula_unit": 0.26, "magnetisation_T": 0.05, "site_moments_μB": {"Ni": 0.21, "Rh": 0.09}, "spin_polarisation_at_fermi_level_percent": 33, "list_of_orders": [{"order": "parallel spins", "energy_meV_per_magnetic_atom": 0}, {"order": "spins opposed in 2/3 of the Ni–Ni pairs at 4.40 Å", "energy_meV_per_magnetic_atom": 0.7}, {"order": "no moments", "energy_meV_per_magnetic_atom": 3.9}]}, "ground_state": {"method": "r²SCAN", "program": "dft", "energy_above_hull_meV_per_atom": 23}, "notes_on_the_results": {"notes": ["By their coarse meshes of k-points, the list's energies can be several meV off.", "The magnetic order is undecided, since the lowest states are too close to rank with confidence. The values are for one of them. DFT often gives a metal weak moments that the real one lacks, so this one's may not be real.", "This is the lowest state found from four collinear starts. The list's distances and energies, per Ni, are from rougher runs with fewer k-points, on the structure relaxed from parallel spins."]}}